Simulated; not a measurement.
{"material": "amorphous SiO₂/largely crystalline HfO₂ with an oxide layer of 75% Al and 25% Sr", "family": "dipole layers between amorphous silica and largely crystalline hafnia", "design": {"dopant": "Al", "codopant": "Sr", "share": 25}, "added_cations_1e14_per_cm2": {"Al": 5.44, "Sr": 1.81}, "method": "Learned potentials made this structure. NEP89 quenched the two films, and PET-MAD relaxed them, and then, with every mass set to 25 u, melted the middle of the stack at 5000 K, held it at 3200 K for 4.5 ps, cooled it to 1400 K in 9 ps and then to 100 K, and relaxed it. r²SCAN at 500 eV (PAW, Γ point, dipole correction) then relaxed it for up to 12 steps, towards 0.12 eV/Å. Atoms tagged 0 stayed where the potentials put them, and those tagged 2 moved as one body. The undoped stacks' and crystalline oxides' values were calculated beforehand in the DFT code, with the same PAW files. A threshold shift is the vacuum step of a blank, which is the same stack with a layer of HfO₂, less this stack's.", "check_against_measurements": "This method missed its check: for six elements, differences between mean shifts were 0.32 V off, where 0.25 was allowed and predicting no change gives 0.44. That supports a large change's direction, and not its size. The other quantities are unchecked. Measured with Al alone, in other stacks: +40 mV for each 10¹⁴/cm² (Suarez-Segovia et al., IEEE Electron Device Letters), and +0.12 V for 0.56 nm of its oxide (Zheng et al., IEEE Transactions on Electron Devices, 2022). Measured with Sr alone, in other stacks: the most negative of five caps of unknown dose (Kirsch et al., Applied Physics Letters, 2008), whose shifts were 0.25 to 0.6 V in size (Sivasubramani et al., VLSI Symposium 2007).", "limits": "There is no silicon channel, gate metal or fixed charge, and the layer was put at the interface by hand. The potentials have no explicit long-range electrostatics. PET-MAD's energies favour large dipoles more than r²SCAN's do, so it probably exaggerates differences between layers. The slab's free faces can set its gap. The melt's height is fixed by an assumed volume for each oxide, which the added thickness mostly repeats.", "note": "This is one small glass. Its step scatters from glass to glass by 0.6 to 1.2 V, depending on the layer, so only the mean of many is a prediction. A state's shares are as the DFT code divides it among the atoms, and another division would give other shares.", "zero_of_the_shifts": "The blank only adds HfO₂ to HfO₂, which should shift nothing, yet its vacuum step lies 0.26 ± 0.05 V from that of the stack with no layer, for an unknown cause. So the zero of these shifts is unsure by about that much, and those from the blank were mostly more negative than the measured ones. This layer's mean shift is negative from the blank and positive from the stack with no layer, so the calculation doesn't show which way it moves a threshold.", "threshold_shift_of_all_cells_V": {"mean": -0.218, "standard_error": 0.081, "cells": 128, "mean_from_the_stack_with_no_layer": 0.046}, "r2SCAN": {"vacuum_step_hafnia_less_silica_eV": -2.45, "slab_gap_eV": 3.345, "highest_filled_state_shares": {"O": 0.94, "Si": 0.04, "Hf": 0.0, "Al": 0.0, "Sr": 0.02}, "lowest_empty_state_shares": {"O": 0.4, "Si": 0.0, "Hf": 0.6, "Al": 0.0, "Sr": 0.0}, "threshold_shift_V": 0.77, "largest_force_left_eV_per_angstrom": 0.083, "dopants": {"Al": {"effective_coordination_number": 4.49, "oxygen_bond_angstrom": 1.81, "share_of_its_oxygens_on_Si": 0.3, "share_of_its_oxygens_on_Hf": 0.74}, "Sr": {"effective_coordination_number": 5.49, "oxygen_bond_angstrom": 2.553, "share_of_its_oxygens_on_Si": 0.77, "share_of_its_oxygens_on_Hf": 0.46}}, "Si_O_Si_bridges": 39, "oxygens_on_one_Si": 18, "O_O_bonds": 0}, "structure_from_the_learned_potentials": {"cell_angstrom": [10.5, 10.5, 29.0], "elements": "O O Si O O Si O Si Si O O O Si O O O O O O O O O O Si O O O O O Si Si O Si Si O O O O Si O O O O Si Si O Si Si Si O O Si Si O Si O O O Si O O O Si O Si O O Si O O O Si O O Hf O O O Hf O Hf O O O O O O Hf O O Hf O O O O O Hf O Hf O Hf O Hf O Hf Hf O Hf Hf Hf O Hf O O Hf O O Hf O Hf O Hf O O O O O O O O Hf Hf O Hf O O O O Hf O Hf O O O O O Al O O Sr Sr O O O O Al O Al O Al Al O Al", "tags": "1011100100000111101111000110011001011110001000101000001011010010000110101212212112111221121111211222112222122221212121221122122111121112222112121111111111111111111", "positions_angstrom": [[7.608, 8.451, 11.932], [4.267, 9.809, 8.98], [7.992, 9.779, 15.339], [7.935, 2.882, 14.071], [0.885, 10.438, 12.521], [1.011, 0.326, 6.933], [6.202, 9.382, 7.06], [8.243, 7.74, 13.252], [4.406, 6.244, 7.402], [1.91, 1.123, 5.832], [3.037, 5.492, 7.792], [6.726, 3.792, 5.372], [10.164, 8.204, 6.82], [1.209, 6.521, 10.058], [7.91, 6.13, 13.328], [4.356, 9.052, 14.776], [8.384, 4.015, 11.54], [7.624, 4.59, 7.79], [2.54, 9.278, 10.866], [4.996, 9.424, 18.068], [8.217, 1.624, 16.412], [2.576, 1.085, 10.476], [8.337, 10.475, 8.05], [10.288, 6.881, 9.362], [7.386, 8.302, 9.099], [1.982, 4.047, 9.542], [6.754, 6.319, 10.746], [5.408, 3.419, 7.654], [9.9, 5.67, 8.356], [2.353, 0.143, 11.837], [3.532, 7.681, 14.752], [10.489, 1.35, 7.638], [3.357, 1.663, 6.358], [1.9, 5.178, 10.724], [8.288, 2.269, 6.719], [1.049, 4.604, 11.902], [3.415, 5.555, 11.316], [10.297, 2.5, 14.959], [7.667, 7.592, 10.516], [9.252, 4.658, 5.868], [2.946, 2.609, 7.639], [0.332, 9.541, 6.207], [9.626, 9.98, 15.371], [2.288, 4.052, 7.968], [7.985, 3.82, 6.4], [8.599, 2.178, 9.354], [7.78, 2.792, 10.647], [4.647, 9.438, 7.439], [2.793, 10.228, 9.533], [0.233, 6.815, 6.185], [1.908, 10.267, 8.157], [6.268, 4.406, 8.643], [8.918, 1.454, 7.957], [4.84, 5.424, 6.036], [8.784, 2.752, 15.456], [10.433, 8.205, 8.434], [3.374, 0.516, 13.033], [6.461, 3.577, 10.021], [7.622, 9.087, 7.714], [9.216, 7.102, 10.521], [4.16, 0.255, 6.586], [5.475, 5.844, 8.61], [7.035, 1.657, 13.392], [4.175, 7.852, 7.192], [10.364, 5.351, 6.824], [8.543, 8.26, 6.661], [1.026, 4.237, 6.967], [4.106, 5.297, 12.756], [5.631, 4.739, 12.772], [4.233, 2.712, 5.442], [7.346, 1.665, 11.776], [5.255, 3.833, 6.057], [5.539, 2.029, 13.797], [6.622, 0.757, 23.567], [7.233, 2.531, 19.568], [6.625, 4.257, 23.577], [1.37, 0.755, 23.568], [7.899, 0.546, 19.314], [2.666, 9.498, 23.199], [2.573, 7.876, 19.164], [6.957, 6.139, 19.517], [9.392, 2.505, 21.808], [5.448, 0.756, 19.935], [10.234, 9.194, 18.129], [3.319, 4.188, 13.638], [9.063, 7.757, 23.62], [6.67, 6.004, 21.616], [4.207, 2.993, 14.881], [5.667, 5.939, 17.966], [6.666, 9.507, 21.61], [1.525, 6.039, 19.502], [9.27, 2.531, 18.649], [3.152, 5.348, 18.449], [4.219, 1.112, 16.057], [6.671, 2.513, 21.614], [0.434, 4.279, 19.962], [9.515, 4.57, 18.036], [1.418, 6.001, 21.616], [2.668, 2.501, 23.202], [6.622, 7.758, 23.569], [4.338, 1.027, 18.132], [5.528, 4.353, 19.995], [7.918, 9.504, 23.194], [4.138, 9.5, 21.808], [0.004, 0.755, 22.094], [7.919, 2.503, 23.198], [7.984, 8.023, 19.556], [7.919, 6.004, 23.201], [2.667, 5.999, 23.203], [0.004, 7.754, 22.095], [3.812, 7.751, 23.626], [0.584, 9.305, 14.087], [3.816, 4.249, 23.628], [1.812, 0.157, 15.179], [5.252, 7.751, 22.098], [0.183, 7.675, 20.054], [4.141, 6.001, 21.815], [9.218, 0.507, 17.753], [1.37, 7.751, 23.571], [0.007, 4.254, 22.098], [0.18, 0.699, 19.973], [1.266, 9.505, 19.49], [9.063, 0.751, 23.619], [9.39, 9.505, 21.802], [4.203, 6.646, 13.702], [3.811, 0.746, 23.621], [1.421, 2.511, 21.614], [0.626, 1.257, 17.415], [8.071, 4.431, 19.557], [0.218, 6.309, 18.043], [4.233, 7.485, 18.135], [5.258, 4.253, 22.102], [8.324, 6.332, 17.864], [1.095, 2.357, 19.142], [3.16, 2.8, 18.466], [4.143, 2.504, 21.814], [1.417, 9.502, 21.612], [9.066, 4.252, 23.622], [5.252, 0.751, 22.096], [5.448, 7.676, 19.943], [6.565, 9.5, 19.451], [1.374, 4.254, 23.576], [2.331, 2.909, 15.704], [9.391, 6.004, 21.812], [5.83, 2.637, 18.14], [7.601, 8.287, 14.692], [7.099, 5.187, 11.987], [2.636, 0.354, 18.974], [8.691, 4.237, 16.17], [10.053, 4.67, 13.407], [6.807, 6.075, 15.714], [9.826, 7.903, 13.395], [1.965, 7.934, 14.443], [3.752, 7.108, 16.276], [7.419, 0.266, 14.158], [3.559, 0.058, 14.728], [4.392, 4.164, 16.516], [9.487, 7.619, 18.588], [0.92, 3.861, 17.606], [1.111, 1.661, 15.762], [2.618, 3.967, 17.131], [7.651, 9.697, 16.939], [4.813, 4.236, 18.357]]}, "structure_after_r2SCAN": {"cell_angstrom": [10.5, 10.5, 29.0], "elements": "O O Si O O Si O Si Si O O O Si O O O O O O O O O O Si O O O O O Si Si O Si Si O O O O Si O O O O Si Si O Si Si Si O O Si Si O Si O O O Si O O O Si O Si O O Si O O O Si O O Hf O O O Hf O Hf O O O O O O Hf O O Hf O O O O O Hf O Hf O Hf O Hf O Hf Hf O Hf Hf Hf O Hf O O Hf O O Hf O Hf O Hf O O O O O O O O Hf Hf O Hf O O O O Hf O Hf O O O O O Al O O Sr Sr O O O O Al O Al O Al Al O Al", "tags": "1011100100000111101111000110011001011110001000101000001011010010000110101212212112111221121111211222112222122221212121221122122111121112222112121111111111111111111", "positions_angstrom": [[7.457, 8.301, 11.897], [4.267, 9.809, 8.98], [7.69, 9.594, 15.171], [7.472, 2.698, 13.919], [0.644, 10.273, 12.361], [1.011, 0.326, 6.933], [6.202, 9.382, 7.06], [7.993, 7.517, 13.215], [4.406, 6.244, 7.402], [1.91, 1.123, 5.832], [3.037, 5.492, 7.792], [6.726, 3.792, 5.372], [10.164, 8.204, 6.82], [1.242, 6.577, 9.981], [7.652, 5.925, 13.212], [4.059, 9.072, 14.104], [8.356, 3.834, 11.576], [7.624, 4.59, 7.79], [2.6, 9.389, 10.929], [4.711, 9.303, 17.636], [8.002, 1.43, 16.154], [2.363, 1.141, 10.389], [8.337, 10.475, 8.05], [10.288, 6.881, 9.362], [7.386, 8.302, 9.099], [1.849, 4.006, 9.503], [6.855, 6.155, 10.591], [5.408, 3.419, 7.654], [9.9, 5.67, 8.356], [2.086, 0.251, 11.758], [3.397, 7.635, 14.282], [10.489, 1.35, 7.638], [3.357, 1.663, 6.358], [1.816, 5.186, 10.618], [8.288, 2.269, 6.719], [0.951, 4.739, 11.837], [3.397, 5.488, 11.021], [9.966, 2.222, 14.522], [7.663, 7.511, 10.463], [9.252, 4.658, 5.868], [2.946, 2.609, 7.639], [0.332, 9.541, 6.207], [9.324, 9.76, 15.12], [2.288, 4.052, 7.968], [7.985, 3.82, 6.4], [8.599, 2.178, 9.354], [7.743, 2.675, 10.623], [4.647, 9.438, 7.439], [2.793, 10.264, 9.525], [0.233, 6.815, 6.185], [1.908, 10.267, 8.157], [6.268, 4.406, 8.643], [8.918, 1.454, 7.957], [4.84, 5.424, 6.036], [8.51, 2.546, 15.143], [10.433, 8.205, 8.434], [2.839, 0.941, 13.058], [6.451, 3.566, 10.038], [7.622, 9.087, 7.714], [9.238, 7.12, 10.534], [4.16, 0.255, 6.586], [5.475, 5.844, 8.61], [6.751, 1.421, 13.163], [4.175, 7.852, 7.192], [10.364, 5.351, 6.824], [8.543, 8.26, 6.661], [1.026, 4.237, 6.967], [4.021, 5.235, 12.463], [5.493, 4.564, 12.586], [4.233, 2.712, 5.442], [7.256, 1.453, 11.601], [5.255, 3.833, 6.057], [5.212, 1.752, 13.305], [6.382, 0.615, 23.101], [6.989, 2.398, 19.137], [6.385, 4.114, 23.111], [1.131, 0.612, 23.102], [7.695, 0.441, 19.034], [2.427, 9.355, 22.733], [2.343, 7.746, 18.678], [6.732, 5.987, 19.06], [9.152, 2.362, 21.342], [5.234, 0.613, 19.488], [10.03, 9.042, 17.714], [3.112, 4.258, 13.362], [8.824, 7.614, 23.154], [6.43, 5.861, 21.15], [3.816, 2.726, 14.292], [5.437, 5.744, 17.515], [6.427, 9.364, 21.144], [1.306, 5.901, 19.008], [9.078, 2.412, 18.295], [2.931, 5.25, 17.926], [3.956, 0.979, 15.735], [6.431, 2.371, 21.148], [0.212, 4.166, 19.52], [9.296, 4.43, 17.651], [1.179, 5.858, 21.15], [2.429, 2.358, 22.736], [6.383, 7.616, 23.103], [4.1, 0.904, 17.763], [5.254, 4.203, 19.538], [7.678, 9.361, 22.728], [3.899, 9.357, 21.342], [-0.235, 0.612, 21.628], [7.68, 2.36, 22.732], [7.766, 7.88, 19.142], [7.679, 5.861, 22.735], [2.428, 5.856, 22.737], [-0.236, 7.611, 21.629], [3.572, 7.608, 23.16], [0.331, 9.058, 13.876], [3.577, 4.107, 23.162], [1.506, -0.149, 15.023], [5.013, 7.609, 21.632], [-0.038, 7.518, 19.601], [3.902, 5.859, 21.349], [9.046, 0.388, 17.507], [1.131, 7.608, 23.105], [-0.232, 4.112, 21.632], [-0.076, 0.544, 19.506], [1.064, 9.36, 19.043], [8.824, 0.609, 23.153], [9.15, 9.362, 21.336], [4.213, 6.619, 13.317], [3.572, 0.603, 23.155], [1.182, 2.368, 21.148], [0.404, 1.142, 17.039], [7.824, 4.277, 19.168], [0.012, 6.193, 17.565], [4.037, 7.336, 17.716], [5.018, 4.111, 21.636], [8.123, 6.165, 17.505], [0.899, 2.235, 18.736], [2.942, 2.705, 18.036], [3.904, 2.361, 21.348], [1.177, 9.359, 21.146], [8.827, 4.11, 23.156], [5.013, 0.609, 21.63], [5.232, 7.539, 19.461], [6.39, 9.371, 18.909], [1.134, 4.111, 23.11], [1.999, 2.704, 15.24], [9.152, 5.861, 21.346], [5.597, 2.498, 17.696], [7.282, 8.081, 14.594], [7.001, 4.968, 11.808], [2.386, 0.3, 18.634], [8.536, 4.039, 15.814], [9.959, 4.722, 13.381], [6.081, 5.659, 15.125], [9.587, 7.572, 13.399], [1.793, 7.709, 14.088], [3.786, 7.113, 15.784], [7.088, 0.062, 13.995], [3.207, -0.037, 14.518], [4.123, 3.939, 15.998], [9.262, 7.471, 18.153], [0.713, 3.741, 17.185], [0.791, 1.454, 15.362], [2.383, 3.783, 16.636], [7.36, 9.557, 16.794], [4.559, 4.068, 17.88]]}, "run_times": ["melt and quench of 2 cells with the learned potential PET-MAD, 64 runs (163 atoms): 3,071 to 5,896 s each on 4 vCPUs (AMD EPYC, Intel Xeon).", "r²SCAN relaxation, 128 runs (163 atoms): 116 to 960 s each on 16 vCPUs (AMD EPYC, Intel Xeon).", "HSE06 single point, 4 runs (163 atoms): 497 to 855 s each on 16 vCPUs (AMD EPYC, Intel Xeon)."]}